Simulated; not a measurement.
{"film": "amorphous Ga–Zn oxide (Ga:Zn = 1:2)", "defect": "one added H", "method": "Plane-wave PAW DFT in VASP 6.6.1, with the potentials In_d, Ga_d_GW, Zn, O and H, at 450 eV, in a periodic amorphous cell of about 72 metal atoms, made self-consistent at the one k-point (¼, ¼, ¼). Each run begins with a rough one in PBEsol, which in a charged cell gives a BRMIX warning, as it starts from neutral atoms. Every run is a single point at a structure that r²SCAN relaxed in our DFT code, in a cell that a learned potential had quenched. A defect's structure is a minimum from a search about one site. It needn't be the lowest there, nor its charge the stable one. The cell has one defect for about 100 O, and a uniform background cancels any charge. Its O are matched to the perfect film's by the least movement, which also names any vacant site, and a distance from the defect is from the nearest of that site and its H. r²SCAN and LAK are meta-GGAs, and HSE06 is a screened hybrid. A quadrupole coupling, as NMR sees it, is C_Q = eQV_zz/h, where V_zz is the largest principal value in size of the electric field gradient at the nucleus, with the atoms at rest and no spin. η is that tensor's asymmetry, from 0 to 1, and near 1 the sign of C_Q means little. Q is 2.85783 for ²H, −25.58 for ¹⁷O, 772 for ¹¹⁵In, 107 for ⁷¹Ga and 122 for ⁶⁷Zn, in mb (Pyykkö, Mol. Phys. 116, 1328, 2018), the last good to 8%. The cores are frozen, so their polarisation is left out. The atoms described are any H, any hydroxyl's O, the nearest metal to any H on metal and, where electrons are trapped, the nearby metal or pair of metals whose spheres gain most s electrons in r²SCAN. Beside an H, those must also match the metals that hold the electrons in our DFT code. If that leaves no O or no metal, the most changed one is added, which is that within 4 Å whose 1s level the defect moves most, up or down. In, Ga and Zn count as bonded to O within 2.65, 2.35 and 2.5 Å, and to H within 2.45, 2.2 and 2.25, and H to O within 1.3.", "film's_making": "The film is modelled by 7 cubic, periodic and stoichiometric cells of 156 atoms, with no surface and no hydrogen of their own. A learned potential cooled each from a melt, at 30 K/ps from 1,900 to 700 K, at no pressure. Most compositions were cooled more slowly, but those like this one then tend to crystallise. 1 more of this film's cells was dropped for beginning to crystallise. r²SCAN relaxed the cells to zero pressure, though a cube keeps a shear stress of about 1 GPa, and aged them: it put a vacancy (neutral, and +2) or a proton at each O, or a hydride beside each metal atom, relaxed, undid that and relaxed again, and kept any form that was over 0.04 eV lower with no O–O or metal–metal bond. A wider search can still find lower ones. A sputtered or ALD film isn't made so, and its structure may differ.", "known_errors": "Against PySCF's r²SCAN with all electrons in 11 small molecules, the gradients at In, Ga and Zn were on average 10 to 12% too small with the usual potentials, and 2 to 4% with semicore ones, which free the next s and p shells. With either they were about 4% too small at O, and 3% too large at H. In four cells of amorphous InGaZnO₄, semicore potentials raised In's by 10%, Ga's by 9% and Zn's by 4%. No value here is corrected for that. In five defects' cells with the usual potentials, a cutoff of 600 eV or four k-points moved an element's in r²SCAN by under 1% on average. No larger cell was tried, and no second code has repeated a film.", "lab_check": "Against seven measured couplings of Zn, Ga and O in crystalline oxides and hydroxides, r²SCAN's median miss was 20%, which misses our bar of 15%, LAK's 20% and HSE06's 18%. r²SCAN's were 20 to 26% too small at three Ga, 43% at the one Zn, and up to 17% too large at three O. With semicore potentials, which we tried afterwards, its median miss was 18%. We found none at In or H, or in a film.", "series": "Quadrupole couplings: added H atoms in amorphous Ga–Zn oxide (Ga:Zn = 1:2)", "cell": {"name": "cell 1, site 123", "atoms_with_no_defect": "Ga24 Zn48 O84", "side_Å": 12.56, "film's_density_g/cm³": 5.14}, "charge": "−1", "hydrogen_is": "H on metal", "atoms_within_4_Å_of_the_defect_or_described_below,_by_their_numbers_in_this_cell,_xyz_in_Å": "H 156: 0.00 0.00 0.00; Zn 51: -1.46 0.84 -0.32; Zn 33: 0.27 -1.70 0.04; O 151: -1.48 2.00 1.19; Zn 65: 0.11 1.60 2.26; O 88: -1.28 1.07 -2.21; O 134: -1.48 -2.18 0.89; Ga 9: 0.47 1.59 -2.27; O 94: 1.44 -1.98 -1.48; O 153: 2.11 1.26 -1.52; O 123: 1.65 -1.99 1.42; O 129: -0.76 -0.02 2.95; Zn 42: 2.69 -0.60 -1.42; Zn 67: -2.39 -0.59 1.94; O 106: -3.14 -0.23 0.01; Zn 59: 1.01 -0.87 2.96; O 80: 1.59 2.49 1.42; O 136: 0.04 3.20 -1.38; Zn 45: -2.79 -2.10 -0.58; Zn 46: 3.13 1.71 0.63; O 115: 3.81 -0.07 0.17; Zn 36: 0.95 3.78 0.22; O 99: -2.38 -1.92 -2.45; Zn 55: -2.04 -0.14 -3.40", "about_this_form": ["This form came from a search for H on metal, which usually isn't the lowest at this charge: in r²SCAN a hydroxyl beside a metal–metal bond is often lower."], "nuclei": [{"nucleus": "²H of atom 156", "is": "an H on metal", "neighbours_(and_how_many_O_each_metal_has)": "Zn at 1.71 Å (3 O), Zn at 1.72 Å (3 O); nearest O at 2.76 and 2.77 Å", "C_Q_MHz": {"r²SCAN": 0.057, "LAK": 0.058, "HSE06": 0.059}, "η": {"r²SCAN": 0.29, "LAK": 0.28, "HSE06": 0.29}}, {"nucleus": "¹⁷O of atom 136", "is": "the most changed O within 4 Å", "neighbours_(and_how_many_O_each_metal_has)": "Ga at 1.82 Å (4 O), Ga at 1.89 Å (4 O), Zn at 1.93 Å (4 O)", "from_the_defect_Å": 3.48, "in_the_perfect_film": "Ga at 1.84 Å (4 O), Ga at 1.92 Å (4 O), Zn at 1.97 Å (4 O), Zn at 2.42 Å (5 O)", "moved_from_there_Å": 0.26, "in_the_perfect_film_in_r²SCAN": {"C_Q_MHz": 4.61, "η": 0.5}, "C_Q_MHz": {"r²SCAN": 6.03, "LAK": 5.73, "HSE06": 6.18}, "η": {"r²SCAN": 0.28, "LAK": 0.28, "HSE06": 0.31}}, {"nucleus": "⁶⁷Zn of atom 51", "is": "the nearest metal to an H on metal", "neighbours": "O at 1.91, 1.91 and 2.02 Å; H at 1.71 Å; nearest metal Zn at 2.83 Å", "from_the_defect_Å": 1.71, "in_the_perfect_film": "O at 1.88, 1.88, 2.07, 2.20 and 2.42 Å; nearest metal Ga at 2.74 Å", "moved_from_there_Å": 0.83, "in_the_perfect_film_in_r²SCAN": {"C_Q_MHz": -32.5, "η": 0.5}, "C_Q_MHz": {"r²SCAN": -21.6, "LAK": -21.5, "HSE06": -22.2}, "η": {"r²SCAN": 0.43, "LAK": 0.46, "HSE06": 0.42}}], "other_atoms_within_4_Å": {"columns": "the atom (and its neighbours), its distance from the defect in Å, C_Q in MHz in the perfect film in r²SCAN, the same here in r²SCAN, LAK and HSE06, and η here in r²SCAN", "rows": ["Zn 33 (3 O and 1 H, was 4 O) 1.72 36.8 -18.4 -18.4 -19.3 0.93", "O 151 (GaZn2) 2.76 3.77 3.84 3.60 3.98 0.99", "Zn 65 (4 O) 2.77 26.6 26.2 26.5 26.7 0.86", "O 88 (GaZn2) 2.77 4.42 4.81 4.54 4.96 0.68", "O 134 (Zn4) 2.78 3.28 2.94 2.81 2.98 0.62", "Ga 9 (4 O) 2.81 -25.3 29.8 29.9 30.7 0.81", "O 94 (Zn3) 2.86 5.02 4.94 4.52 5.13 0.33", "O 153 (GaZn3) 2.89 3.45 3.42 3.23 3.53 0.61", "O 123 (GaZn3) 2.96 2.95 -2.10 -2.01 -2.21 0.85", "O 129 (Zn4) 3.04 3.07 -3.13 -3.05 -3.18 0.94", "Zn 42 (4 O) 3.10 -24.7 -24.1 -24.3 -25.4 0.73", "Zn 67 (4 O) 3.13 31.2 30.7 31.5 31.0 0.31", "O 106 (GaZn3) 3.15 -3.37 -2.78 2.65 -2.92 0.99", "Zn 59 (4 O) 3.25 24.8 25.8 26.3 26.4 0.56", "O 80 (Zn3) 3.28 3.92 3.72 3.49 3.84 0.37", "Zn 45 (4 O) 3.54 -19.9 -19.7 -20.0 -20.6 0.42", "Zn 46 (5 O) 3.62 -22.3 -22.8 -23.3 -23.9 0.72", "O 115 (Zn4) 3.82 2.12 2.46 2.39 2.49 0.54", "Zn 36 (4 O) 3.91 31.4 28.5 28.9 28.9 0.60", "O 99 (GaZn3) 3.92 -2.32 -2.41 -2.22 -2.57 0.95", "Zn 55 (4 O) 3.97 -22.7 -22.4 -22.5 -23.4 0.54"]}, "run_times": ["r²SCAN ground state, with core levels and field gradients, in VASP, 2 runs (156 to 157 atoms): 458 to 605 s each on 16 vCPUs (AMD EPYC).", "LAK ground state, with core levels and field gradients, in VASP (157 atoms): 539 s on 16 vCPUs (Intel Xeon).", "HSE06 ground state, with core levels and field gradients, in VASP (157 atoms): 2,976 s on 16 vCPUs (AMD EPYC)."]}